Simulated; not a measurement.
{"formula": "SrVTeO6", "space_group": "P-31c", "property": "magnetic ground state among collinear orders", "method": {"name": "r²SCAN", "program": "dft", "known_error": "On insulators without a U in our tests, it told rightly whether a magnet has a net moment or is an antiferromagnet in 124 of 135, missed measured ordered moments by 0.4 μB on average, and gave an order to 9 of 22 that really have none. Its competing phases and elements may have used any of our builds. Put on one zero, their energies agreed within 0.13 meV per atom in nine of ten, but about one magnetic run in fifty ended in another state."}, "notes": ["The moments are spins alone, and a site's is that within a sphere whose radius is about 0.4 of its atom's shortest bond.", "The values with spin–orbit coupling rest on a further run, with no atom moved and the spins started along c. All the others leave it out.", "The nearest spins form triangles, whose three spins can't all be opposed. So a non-collinear order, which this search leaves out, may be lower."], "caution": "Some of these results are doubtful; see the notes after them.", "structure": {"cell": {"a": 5.165, "c": 10.699}, "sites": [["Sr", "2b", 0, 0, 0], ["V", "2c", "1/3", "2/3", 0.25], ["Te", "2d", "2/3", "1/3", 0.25], ["O", "12i", 0.0004, 0.3881, 0.6487]], "relaxed_in": "r²SCAN", "starting_structure": "a calculated one from the Alexandria database"}, "values": {"magnetic_order": "antiferromagnetic", "kind_of_order_is_decided_in_this_method": true, "net_moment_μB_per_formula_unit": 0.0, "site_moments_μB": {"V": [0.77, -0.77]}, "with_spin_orbit": {"sizes_of_spin_moments_μB": {"V": 0.77}}, "without_it_on_the_same_k_points": {"sizes_of_spin_moments_μB": {"V": 0.77}}, "list_of_orders": [{"order": "the ground state's order (spins opposed in 2/3 of the V–V pairs at 5.16 Å and 1/3 at 6.13 Å)", "energy_meV_per_magnetic_atom": -6.7}, {"order": "spins opposed in 2/3 of the V–V pairs at 5.16 Å and half at 6.13 Å", "energy_meV_per_magnetic_atom": -6.6}, {"order": "spins opposed in 2/3 of the V–V pairs at 5.16 Å and 2/3 at 6.13 Å", "energy_meV_per_magnetic_atom": -6.6}, {"order": "parallel spins", "energy_meV_per_magnetic_atom": 0}]}, "ground_state": {"method": "r²SCAN", "program": "dft", "energy_above_hull_meV_per_atom": 22}, "notes_on_the_results": {"notes": ["By their coarse meshes of k-points, the list's energies can be several meV off.", "Spins are opposed in 2/3 of the V–V pairs at 5.16 Å and in 1/3 at 6.12 Å. The spins form (100) layers 1.5 to 3.0 Å apart, two up and two down.", "This is the lowest state found from seven collinear starts. The list's distances and energies, per V, are from rougher runs with fewer k-points, on the structure relaxed from parallel spins. With the two compared states relaxed and with the full k-points, this state lies 7.1 meV per V below parallel spins. The list leaves out further states, from +0.2 up.", "Without a U, the gap in r²SCAN of a compound with moments on an open d shell can be several times too narrow."]}}